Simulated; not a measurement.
{"material": "amorphous SiO₂/largely crystalline HfO₂ with an oxide layer of 75% Ca and 25% Zr", "family": "dipole layers between amorphous silica and largely crystalline hafnia", "design": {"dopant": "Ca", "codopant": "Zr", "share": 25}, "added_cations_1e14_per_cm2": {"Ca": 5.44, "Zr": 1.81}, "method": "Learned potentials made this structure. NEP89 quenched the two films, and PET-MAD relaxed them, and then, with every mass set to 25 u, melted the middle of the stack at 5000 K, held it at 3200 K for 4.5 ps, cooled it to 1400 K in 9 ps and then to 100 K, and relaxed it. r²SCAN at 500 eV (PAW, Γ point, dipole correction) then relaxed it for up to 12 steps, towards 0.12 eV/Å. Atoms tagged 0 stayed where the potentials put them, and those tagged 2 moved as one body. The undoped stacks' and crystalline oxides' values were calculated beforehand in the DFT code, with the same PAW files. A threshold shift is the vacuum step of a blank, which is the same stack with a layer of HfO₂, less this stack's.", "check_against_measurements": "This method missed its check: for six elements, differences between mean shifts were 0.32 V off, where 0.25 was allowed and predicting no change gives 0.44. That supports a large change's direction, and not its size. The other quantities are unchecked. No measured shift was compared for Ca. No measured shift was compared for Zr.", "limits": "There is no silicon channel, gate metal or fixed charge, and the layer was put at the interface by hand. The potentials have no explicit long-range electrostatics. PET-MAD's energies favour large dipoles more than r²SCAN's do, so it probably exaggerates differences between layers. The slab's free faces can set its gap. The melt's height is fixed by an assumed volume for each oxide, which the added thickness mostly repeats.", "note": "This is one small glass. Its step scatters from glass to glass by 0.6 to 1.2 V, depending on the layer, so only the mean of many is a prediction. A state's shares are as the DFT code divides it among the atoms, and another division would give other shares.", "zero_of_the_shifts": "The blank only adds HfO₂ to HfO₂, which should shift nothing, yet its vacuum step lies 0.26 ± 0.05 V from that of the stack with no layer, for an unknown cause. So the zero of these shifts is unsure by about that much, and those from the blank were mostly more negative than the measured ones.", "threshold_shift_of_all_cells_V": {"mean": -0.646, "standard_error": 0.07, "cells": 127, "mean_from_the_stack_with_no_layer": -0.382}, "r2SCAN": {"vacuum_step_hafnia_less_silica_eV": -0.098, "slab_gap_eV": 4.204, "highest_filled_state_shares": {"Si": 0.0, "O": 0.94, "Hf": 0.03, "Ca": 0.03, "Zr": 0.0}, "lowest_empty_state_shares": {"Si": 0.17, "O": 0.66, "Hf": 0.08, "Ca": 0.07, "Zr": 0.03}, "threshold_shift_V": -1.923, "largest_force_left_eV_per_angstrom": 0.112, "dopants": {"Ca": {"effective_coordination_number": 5.43, "oxygen_bond_angstrom": 2.348, "share_of_its_oxygens_on_Si": 0.26, "share_of_its_oxygens_on_Hf": 0.74}, "Zr": {"effective_coordination_number": 5.02, "oxygen_bond_angstrom": 2.052, "share_of_its_oxygens_on_Si": 0.45, "share_of_its_oxygens_on_Hf": 0.45}}, "Si_O_Si_bridges": 45, "oxygens_on_one_Si": 6, "O_O_bonds": 0}, "structure_from_the_learned_potentials": {"cell_angstrom": [10.5, 10.5, 28.0], "elements": "Si O O Si O O Si O O O O O O O O O O O Si Si O Si O O O O Si Si O O Si O O Si Si O Si O Si Si O O O O Si Si O O O O O O O Si Si O O O Si Si Si O O Si O O O Si O O O Si O Hf Hf O Hf O O O Hf O O Hf O O O O O O Hf Hf Hf O O O O Hf O Hf Hf O O Hf Hf O O Hf O Hf Hf O Hf O Hf O Hf O O O O O Hf O O Hf O O O Hf O O O O O O O O O O O Hf O Hf O O Ca Ca Ca Ca O O O O O Zr O Ca O O Zr Ca", "tags": "110110010111001001101111011001000100010100000111100100100011011010001010111222122112212221121211222211121221122221121111221122121121211221221112111111111111111111", "positions_angstrom": [[5.18, 9.347, 10.723], [3.481, 6.632, 9.604], [6.627, 9.704, 5.17], [9.482, 1.875, 11.904], [8.217, 6.353, 12.216], [6.718, 4.893, 7.364], [4.509, 2.993, 8.078], [5.873, 2.981, 8.992], [7.6, 8.615, 7.462], [6.549, 3.656, 14.759], [3.981, 5.646, 12.169], [6.395, 8.995, 9.756], [5.556, 5.339, 5.027], [1.045, 4.351, 5.688], [4.07, 9.978, 9.725], [8.348, 3.036, 8.028], [1.243, 9.675, 5.301], [7.776, 4.724, 9.934], [0.505, 7.505, 11.174], [0.204, 8.68, 6.078], [4.471, 8.124, 11.499], [7.237, 10.404, 12.701], [2.931, 2.534, 13.139], [10.106, 8.131, 12.373], [4.457, 6.346, 7.147], [8.49, 0.57, 11.903], [3.502, 6.841, 11.215], [7.862, 9.688, 6.247], [9.864, 2.401, 5.991], [0.768, 8.717, 10.149], [4.021, 10.445, 8.187], [7.293, 3.114, 5.579], [2.915, 6.08, 5.054], [0.691, 2.219, 9.429], [3.371, 5.82, 8.21], [4.822, 3.277, 6.498], [7.117, 3.914, 8.608], [9.851, 2.435, 10.394], [1.555, 5.878, 5.944], [8.541, 6.024, 10.588], [3.652, 4.265, 8.627], [3.831, 10.454, 5.067], [1.917, 5.953, 7.525], [3.85, 1.557, 8.276], [6.113, 4.17, 6.026], [1.681, 2.591, 12.103], [8.122, 7.198, 9.594], [10.194, 6.161, 10.629], [5.843, 10.313, 11.842], [1.891, 1.73, 5.92], [5.171, 9.845, 7.205], [1.924, 2.423, 10.491], [8.015, 0.734, 6.736], [0.844, 2.901, 6.424], [8.767, 7.66, 13.176], [9.223, 9.119, 5.569], [2.683, 10.059, 7.352], [0.941, 3.118, 8.038], [0.036, 9.666, 9.074], [7.775, 8.654, 9.048], [2.395, 0.167, 5.865], [1.965, 7.099, 11.713], [7.656, 8.866, 13.149], [8.362, 2.306, 6.557], [0.618, 0.66, 9.0], [4.749, 7.971, 5.148], [0.517, 7.113, 5.686], [4.431, 6.442, 5.533], [8.946, 9.709, 9.416], [0.293, 8.938, 7.685], [0.488, 1.516, 12.553], [5.069, 9.499, 5.606], [2.32, 6.011, 17.568], [6.326, 2.014, 18.761], [8.971, 0.192, 17.334], [3.69, 9.008, 21.153], [4.808, 7.26, 21.442], [6.173, 0.257, 22.915], [2.115, 3.731, 19.015], [3.689, 5.514, 21.154], [4.805, 0.259, 21.44], [10.008, 5.708, 17.288], [9.545, 3.529, 15.437], [7.471, 9.003, 22.543], [3.69, 2.011, 21.152], [4.982, 7.243, 19.292], [8.941, 5.506, 21.154], [6.217, 2.003, 20.956], [8.615, 0.253, 22.965], [5.063, 5.474, 17.392], [8.361, 7.222, 16.714], [2.223, 9.007, 22.547], [0.913, 5.416, 18.854], [3.366, 3.761, 22.966], [6.898, 7.061, 15.311], [5.097, 3.735, 19.337], [8.615, 3.752, 22.964], [4.805, 3.762, 21.44], [8.62, 7.255, 22.971], [7.468, 2.002, 22.541], [3.726, 0.299, 17.41], [7.502, 5.225, 16.918], [7.703, 2.097, 16.962], [2.22, 2.009, 22.542], [3.904, 7.271, 17.451], [0.924, 3.76, 22.916], [8.942, 9.003, 21.153], [0.941, 9.099, 18.814], [7.554, 0.293, 18.858], [10.059, 7.255, 21.445], [10.055, 3.754, 21.441], [0.971, 8.998, 20.963], [7.47, 5.504, 22.543], [10.208, 0.187, 19.215], [6.424, 9.071, 18.794], [3.372, 7.262, 22.973], [1.198, 1.968, 18.816], [7.502, 7.229, 18.61], [6.754, 0.73, 14.008], [7.576, 3.716, 18.976], [6.219, 9.001, 20.959], [6.178, 7.255, 22.916], [5.802, 5.401, 15.529], [2.32, 1.846, 16.997], [6.174, 3.758, 22.914], [2.22, 5.51, 22.546], [2.27, 0.23, 18.971], [0.967, 2.003, 20.958], [10.228, 1.995, 17.444], [9.018, 3.779, 17.498], [6.218, 5.505, 20.958], [0.213, 7.276, 19.387], [0.968, 5.503, 20.96], [10.146, 3.812, 19.256], [5.009, 1.905, 17.237], [3.366, 0.261, 22.965], [8.94, 2.002, 21.15], [8.796, 2.923, 12.906], [0.929, 7.254, 22.921], [0.924, 0.259, 22.916], [5.051, 0.267, 19.284], [6.42, 5.394, 18.881], [1.419, 5.66, 14.53], [10.056, 0.254, 21.441], [9.293, 0.669, 15.35], [9.332, 7.158, 14.62], [9.921, 4.905, 13.706], [5.653, 9.01, 15.182], [0.745, 1.796, 15.361], [4.703, 1.996, 14.645], [7.56, 9.165, 16.88], [1.141, 4.079, 12.439], [10.1, 8.86, 17.208], [4.297, 7.03, 15.506], [3.953, 0.062, 15.451], [8.03, 2.278, 14.854], [2.378, 8.668, 17.412], [1.028, 7.263, 15.946], [5.009, 9.045, 17.377], [4.02, 4.222, 15.104], [2.827, 4.777, 13.596], [3.605, 3.754, 17.453]]}, "structure_after_r2SCAN": {"cell_angstrom": [10.5, 10.5, 28.0], "elements": "Si O O Si O O Si O O O O O O O O O O O Si Si O Si O O O O Si Si O O Si O O Si Si O Si O Si Si O O O O Si Si O O O O O O O Si Si O O O Si Si Si O O Si O O O Si O O O Si O Hf Hf O Hf O O O Hf O O Hf O O O O O O Hf Hf Hf O O O O Hf O Hf Hf O O Hf Hf O O Hf O Hf Hf O Hf O Hf O Hf O O O O O Hf O O Hf O O O Hf O O O O O O O O O O O Hf O Hf O O Ca Ca Ca Ca O O O O O Zr O Ca O O Zr Ca", "tags": "110110010111001001101111011001000100010100000111100100100011011010001010111222122112212221121211222211121221122221121111221122121121211221221112111111111111111111", "positions_angstrom": [[5.147, 9.268, 10.676], [3.462, 6.662, 9.579], [6.627, 9.704, 5.17], [9.37, 1.885, 11.764], [8.145, 6.365, 12.102], [6.718, 4.893, 7.364], [4.509, 2.993, 8.078], [5.874, 2.974, 8.976], [7.6, 8.615, 7.462], [6.394, 3.631, 14.466], [3.95, 5.567, 12.07], [6.367, 8.816, 9.753], [5.556, 5.339, 5.027], [1.045, 4.351, 5.688], [4.042, 9.901, 9.685], [8.348, 3.036, 8.028], [1.243, 9.675, 5.301], [7.765, 4.701, 9.92], [0.487, 7.491, 11.15], [0.204, 8.68, 6.078], [4.445, 8.089, 11.518], [7.156, 10.408, 12.583], [2.769, 2.492, 13.081], [10.032, 8.144, 12.282], [4.457, 6.346, 7.147], [8.39, 0.578, 11.773], [3.478, 6.814, 11.197], [7.862, 9.688, 6.247], [9.864, 2.401, 5.991], [0.78, 8.701, 10.126], [4.021, 10.445, 8.187], [7.293, 3.114, 5.579], [2.915, 6.08, 5.054], [0.659, 2.187, 9.379], [3.371, 5.82, 8.21], [4.822, 3.277, 6.498], [7.117, 3.914, 8.608], [9.791, 2.425, 10.269], [1.555, 5.878, 5.944], [8.553, 6.0, 10.524], [3.652, 4.265, 8.627], [3.831, 10.454, 5.067], [1.917, 5.953, 7.525], [3.85, 1.557, 8.276], [6.113, 4.17, 6.026], [1.568, 2.557, 12.017], [8.207, 7.13, 9.457], [10.204, 6.131, 10.612], [5.788, 10.327, 11.694], [1.891, 1.73, 5.92], [5.171, 9.845, 7.205], [1.891, 2.352, 10.429], [8.015, 0.734, 6.736], [0.844, 2.901, 6.424], [8.673, 7.667, 13.056], [9.223, 9.119, 5.569], [2.683, 10.059, 7.352], [0.941, 3.118, 8.038], [0.012, 9.645, 9.076], [7.772, 8.598, 9.042], [2.395, 0.167, 5.865], [1.943, 7.084, 11.71], [7.572, 8.868, 12.989], [8.362, 2.306, 6.557], [0.58, 0.636, 8.943], [4.749, 7.971, 5.148], [0.517, 7.113, 5.686], [4.431, 6.442, 5.533], [8.923, 9.671, 9.429], [0.293, 8.938, 7.685], [0.351, 1.5, 12.44], [5.069, 9.499, 5.606], [2.138, 5.974, 17.313], [6.117, 1.962, 18.473], [8.772, 0.137, 17.061], [3.477, 8.95, 20.859], [4.595, 7.201, 21.148], [5.96, 0.198, 22.621], [1.898, 3.675, 18.729], [3.476, 5.455, 20.86], [4.592, 0.2, 21.146], [9.818, 5.658, 17.016], [9.4, 3.479, 15.205], [7.258, 8.944, 22.249], [3.477, 1.952, 20.858], [4.765, 7.188, 19.0], [8.728, 5.447, 20.86], [6.004, 1.944, 20.662], [8.402, 0.194, 22.671], [4.886, 5.433, 17.105], [8.185, 7.177, 16.475], [2.01, 8.948, 22.253], [0.716, 5.371, 18.574], [3.153, 3.702, 22.672], [6.759, 7.017, 15.012], [4.888, 3.679, 19.035], [8.402, 3.693, 22.67], [4.592, 3.703, 21.146], [8.407, 7.196, 22.677], [7.255, 1.943, 22.247], [3.515, 0.214, 17.148], [7.323, 5.18, 16.648], [7.499, 2.061, 16.685], [2.007, 1.95, 22.248], [3.726, 7.208, 17.159], [0.711, 3.701, 22.622], [8.729, 8.944, 20.859], [0.744, 9.048, 18.541], [7.344, 0.25, 18.57], [9.846, 7.196, 21.151], [9.842, 3.695, 21.147], [0.758, 8.939, 20.669], [7.257, 5.445, 22.249], [9.996, 0.117, 18.923], [6.222, 9.021, 18.514], [3.159, 7.203, 22.679], [0.996, 1.913, 18.541], [7.296, 7.177, 18.353], [6.603, 0.705, 13.865], [7.371, 3.658, 18.703], [6.006, 8.942, 20.665], [5.965, 7.196, 22.622], [5.658, 5.361, 15.254], [2.128, 1.778, 16.733], [5.961, 3.699, 22.62], [2.007, 5.451, 22.252], [2.064, 0.173, 18.708], [0.754, 1.944, 20.664], [10.017, 1.938, 17.182], [8.828, 3.736, 17.245], [6.005, 5.446, 20.664], [0.001, 7.226, 19.087], [0.755, 5.444, 20.666], [9.942, 3.769, 18.975], [4.809, 1.831, 16.942], [3.153, 0.202, 22.671], [8.726, 1.943, 20.856], [8.657, 2.962, 12.693], [0.716, 7.195, 22.627], [0.711, 0.2, 22.622], [4.837, 0.2, 18.982], [6.22, 5.338, 18.606], [1.247, 5.618, 14.369], [9.843, 0.195, 21.147], [9.122, 0.619, 15.077], [9.232, 7.147, 14.48], [9.785, 4.886, 13.542], [5.441, 8.934, 14.894], [0.584, 1.718, 15.109], [4.543, 1.937, 14.494], [7.376, 9.106, 16.615], [1.027, 4.054, 12.271], [9.915, 8.818, 16.925], [4.119, 6.956, 15.197], [3.738, -0.02, 15.183], [7.865, 2.268, 14.633], [2.203, 8.628, 17.144], [0.849, 7.262, 15.721], [4.827, 8.972, 17.076], [3.872, 4.17, 14.918], [2.682, 4.763, 13.468], [3.41, 3.711, 17.202]]}, "run_times": ["melt and quench of 2 cells with the learned potential PET-MAD, 64 runs (162 atoms): 1,955 to 5,903 s each on 4 vCPUs (AMD EPYC, Intel Xeon).", "r²SCAN relaxation, 127 runs (162 atoms): 81 to 926 s each on 16 vCPUs (AMD EPYC, Intel Xeon).", "HSE06 single point, 4 runs (162 atoms): 489 to 983 s each on 16 vCPUs (AMD EPYC, Intel Xeon)."]}